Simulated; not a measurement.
{"formula": "BaAgAuZn2", "space_group": "Imm2", "property": "relaxed structure and formation energy", "method": {"name": "r²SCAN", "program": "dft", "known_error": "On alloys and other crystals with few anions or none in our tests, it missed measured formation enthalpies by 0.05 eV per atom and volumes by 1.5% on average. Its competing phases and elements may have used any of our builds. Put on one zero, their energies agreed within 0.13 meV per atom in nine of ten, but about one magnetic run in fifty ended in another state."}, "notes": ["A learned potential took the relaxation's first steps, and DFT finished it. No distortion of lower symmetry was looked for, except any that an order of spins or orbitals brings, so the crystal may be unstable against one.", "The values with spin–orbit coupling rest on a further run, with no atom moved. All the others leave it out.", "The hull is built from a list of measured and predicted phases of these elements, in the same method. Most of those were relaxed by a learned potential and then loosely by DFT, which in a few left the potential's cell as it was.", "In our tests the cohesive energies of 22 transition metals missed by 0.4 eV per atom on average, and a compound carries its elements' errors in proportion.", "The states at the Fermi level are averaged over about 0.1 eV.", "A label such as Zn1 counts that element's sites, in the structure's order.", "The formation energy is relative to bcc Ba, fcc Ag, fcc Au and hcp Zn.", "Our list of phases has no other structure of this formula, so none was compared."], "values": {"formation_energy_eV_per_atom": -0.348, "energy_above_hull_meV_per_atom": 64, "cohesive_energy_eV_per_atom": 2.6, "band_gap_eV": 0.0, "states_at_fermi_level_per_eV_per_atom": 0.45, "unenhanced_sommerfeld_coefficient_mJ_per_K2_per_mol_of_atoms": 1.07, "density_g_per_cm3": 8.28, "volume_Å3_per_atom": 22.98, "magnetic_order": "none", "formation_energy_with_spin_orbit_eV_per_atom": -0.351, "band_gap_with_spin_orbit_eV": 0.0, "states_at_fermi_level_with_spin_orbit_per_eV_per_atom": 0.45, "dimensions_of_bonding": 3, "is_polar": true, "nearest_neighbours_Å": {"Ag–Zn": 2.6, "Au–Zn": 2.63, "Zn–Zn": 2.68, "Ba–Au": 3.44}, "neighbours": {"Ba": "4 Au at 3.44 Å, 8 Zn (4 at 3.52, 2 at 3.56 and 2 at 3.61 Å) and 4 Ag (2 at 3.58 and 2 at 3.59 Å)", "Ag": "6 Zn (2 at 2.60 and 4 at 3.22 Å), 2 Au at 2.81 Å and 4 Ba (2 at 3.58 and 2 at 3.59 Å) [distorted cuboctahedron]", "Au": "3 Zn (1 at 2.63 and 2 at 2.73 Å), 2 Ag at 2.81 Å and 4 Ba at 3.44 Å", "Zn1": "2 Ag at 2.60 Å, 1 Au at 2.63 Å, 2 Zn at 2.68 Å and 4 Ba at 3.52 Å", "Zn2": "2 Zn at 2.68 Å, 2 Au at 2.73 Å, 4 Ag at 3.22 Å and 4 Ba (2 at 3.56 and 2 at 3.61 Å) [distorted cuboctahedron]"}, "lowest_mixture_of_other_formulas": [{"formula": "BaAgAu", "space_group": "P-6m2", "share_of_atoms": 0.323, "formation_energy_eV_per_atom": -0.58, "structure_is_from": "OQMD"}, {"formula": "BaAu2Zn3", "space_group": "Cmcm", "share_of_atoms": 0.277, "formation_energy_eV_per_atom": -0.493, "structure_is_from": "our own calculations"}, {"formula": "BaZn13", "space_group": "Fm-3c", "share_of_atoms": 0.215, "formation_energy_eV_per_atom": -0.216, "structure_is_from": "the Materials Project"}, {"formula": "BaAg3Zn2", "space_group": "Cmcm", "share_of_atoms": 0.185, "formation_energy_eV_per_atom": -0.225, "structure_is_from": "OQMD"}], "energy_above_that_mixture_meV_per_atom": 64}, "structure": {"cell": {"a": 4.479, "b": 4.623, "c": 11.095}, "sites": [["Ba", "2a", 0, 0, 0], ["Ag", "2b", 0, 0.5, 0.2477], ["Au", "2a", 0, 0, 0.3913], ["Zn", "2a", 0, 0, 0.6283], ["Zn", "2b", 0, 0.5, 0.7499]], "relaxed_in": "r²SCAN", "before_relaxation": {"source": "a calculated one from the Alexandria database", "space_group": "Imm2", "cell": {"a": 4.56, "b": 4.628, "c": 11.28}, "sites": [["Ba", "2a", 0, 0, 0], ["Ag", "2b", 0, 0.5, 0.2459], ["Au", "2a", 0, 0, 0.3923], ["Zn", "2a", 0, 0, 0.6265], ["Zn", "2b", 0, 0.5, 0.7524]]}}, "notes_on_the_results": {"notes": ["No lower state came from starting with parallel or opposed spins."]}, "run_times": {"relaxation_and_ground_state": ["The learned potential PET-MAD, first guess at the structure, which DFT may not use (5 atoms): 12 s on 4 vCPUs (AMD EPYC).", "r²SCAN single point, 9 runs: from 10 s (5 atoms, 288 k-points, light settings) to 39 s (10 atoms, 144 k-points, spin-polarised, light settings) on 4 vCPUs (AMD EPYC), summing to 3.4 min.", "r²SCAN single point, 2 runs (10 atoms, 144 k-points, spin-polarised, light settings): 15 to 16 s each on 16 vCPUs (AMD EPYC).", "r²SCAN relaxation (5 atoms, 320 k-points, 6 steps): 26 s on 4 vCPUs (AMD EPYC).", "r²SCAN single point with band energies (5 atoms, 432 k-points, bands at 326 k-points): 42 s on 4 vCPUs (AMD EPYC).", "r²SCAN single point with density of states (5 atoms, 147 k-points, 1,176-point k-mesh for the density of states): 25 s on 4 vCPUs (AMD EPYC).", "r²SCAN+SOC single point with density of states (5 atoms, 147 k-points, 1,176-point k-mesh for the density of states): 26 s on 16 vCPUs (AMD EPYC).", "Together these used 36 vCPU-minutes."]}}